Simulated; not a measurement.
{"formula": "FeRu3Si2", "space_group": "P4/mmm", "property": "magnetic ground state among collinear orders", "method": {"name": "r²SCAN", "program": "dft", "known_error": "On metals of V to Ni other than oxides and halides in our tests, it told rightly whether a magnet has a net moment or is an antiferromagnet in 82 of 96, made strong magnets' net moments 14% too large on average, and gave moments to 13 of 22 that have no magnetic order. Its competing phases and elements may have used any of our builds. Put on one zero, their energies agreed within 0.13 meV per atom in nine of ten, but about one magnetic run in fifty ended in another state."}, "notes": ["The moments are spins alone, and a site's is that within a sphere whose radius is about 0.4 of its atom's shortest bond.", "A label such as Ru2 counts that element's sites, in the structure's order.", "r²SCAN puts the magnetic metals Cr, Fe and Co too low in energy beside many of their compounds, so one that has been made can seem unstable, most of all where that element is among its competing phases.", "Plain r²SCAN's moments in the antiferromagnetic metals that we tested were about right where the measured ones are large, but 1 to 2 μB too high where those are about 2 μB or less. Plain r²SCAN also gives moments, small or large, to many metals that have no magnetic order."], "caution": "Some of these results are doubtful; see the notes after them.", "structure": {"cell": {"a": 2.929, "c": 8.822}, "sites": [["Fe", "1a", 0, 0, 0], ["Ru", "1d", 0.5, 0.5, 0.5], ["Ru", "2h", 0.5, 0.5, 0.1773], ["Si", "2g", 0, 0, 0.3315]], "relaxed_in": "r²SCAN", "starting_structure": "a calculated one from the Alexandria database"}, "values": {"magnetic_order": "antiferromagnetic", "kind_of_order_is_decided_in_this_method": true, "net_moment_μB_per_formula_unit": 0.0, "site_moments_μB": {"Fe": [3.35, -3.35], "Ru2": [0.5, -0.5]}, "list_of_orders": [{"order": "the ground state's order (spins opposed in none of the Fe–Fe pairs at 2.93 Å, none at 4.14 Å and all at 8.83 Å)", "energy_meV_per_magnetic_atom": -27}, {"order": "parallel spins", "energy_meV_per_magnetic_atom": 0}, {"order": "spins opposed in half of the Fe–Fe pairs at 2.93 Å, all at 4.14 Å and all at 8.83 Å", "energy_meV_per_magnetic_atom": 17.9}, {"order": "spins opposed in half of the Fe–Fe pairs at 2.93 Å, all at 4.14 Å and none at 8.83 Å", "energy_meV_per_magnetic_atom": 21}, {"order": "spins opposed in all of the Fe–Fe pairs at 2.93 Å, none at 4.14 Å and none at 8.83 Å", "energy_meV_per_magnetic_atom": 42}]}, "ground_state": {"method": "r²SCAN", "program": "dft", "energy_above_hull_meV_per_atom": 57}, "notes_on_the_results": {"notes": ["By their coarse meshes of k-points, the list's energies can be several meV off.", "Spins are parallel out to 8.79 Å, and opposed in all of the Fe–Fe pairs at 8.82 Å and in none at 9.26 Å. The spins form alternating (001) layers, 8.8 Å apart.", "This is the lowest state found from ten collinear starts. The list's distances and energies, per Fe, are from rougher runs with fewer k-points, on the structure relaxed from parallel spins. With the two compared states relaxed and with the full k-points, this state lies 27 meV per Fe below parallel spins. The list leaves out further states, from +28 up."]}}